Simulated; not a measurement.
{"formula": "Y(SeO3)F", "space_group": "P2_1/m", "property": "surface energy and band edges", "of": {"face": "(1 0 0)", "termination": "F, with Se at 1.21 Å beneath it as cut"}, "method": {"name": "r²SCAN on a slab, with HSE06 for the band edges that are marked so", "program": "dft", "known_error": "In our tests on ten faces, ionisation energies were on average 0.4 eV off in HSE06 and 0.8 in r²SCAN, and up to 1.1 and 1.7 too low (MgO), and seven faces' affinities 0.3 and 0.4 eV off on average, and up to 0.9 and 1.2; the surface energy is untested."}, "notes": ["The cut breaks 4.3 Y–F (2.19 Å) bonds per nm², for the two new faces together.", "The slab is bare and stoichiometric. A learned potential (PET-OMat) chose its cut and starting positions, from which r²SCAN relaxed it, with its middle held. A reconstruction may have been missed.", "The remaining notes are on the crystal's structure and ground state.", "A real form can lie above another if it is made at high pressure or temperature. DFT can also misrank two forms, as r²SCAN puts rutile above anatase, and hcp Co above bcc.", "The gap in r²SCAN is typically 20 to 30% too narrow, by our tests."], "caution": "The crystal's structure or ground state is in some doubt; see the notes after the results.", "values": {"surface_energy_J_per_m2": 0.53, "ionisation_energy_eV": 7.47, "electron_affinity_eV": 3.02, "ionisation_energy_hse06_eV": 8.12, "electron_affinity_hse06_eV": 2.62, "gap_at_face_eV": 4.46, "tensile_surface_stress_averaged_over_directions_N_per_m": 0.8, "outer_atoms_move_out_from_slab_middle_A": {"F": -0.11}}, "structure": {"cell": {"a": 4.387, "b": 7.013, "c": 6.562, "beta": 95.62}, "sites": [["Y", "2e", 0.0397, 0.25, 0.1326], ["Se", "2e", 0.8175, 0.25, 0.6486], ["O", "2e", 0.0777, 0.25, 0.4796], ["O", "4f", 0.0564, 0.574, 0.1806], ["F", "2e", 0.5392, 0.25, 0.1412]], "relaxed_in": "r²SCAN", "starting_structure": "a calculated one from the Materials Project", "slab": {"atoms": 60, "thickness_A": 21.8, "surface_cell": {"a": 6.56, "b": 7.01, "gamma": 90.0}}}, "ground_state": {"method": "r²SCAN", "program": "dft", "energy_above_hull_meV_per_atom": 11, "magnetic_order": "none"}, "notes_on_the_results": {"notes": ["Another cut of this face gives 0.55 J/m².", "The remaining notes are on the crystal's structure and ground state.", "Another structure of this formula, one from the Materials Project in space group P2_1/c, lies 7 meV per atom below the crystal."]}, "run_times": {"this_property": ["The learned potential PET-OMat, first guess at the structure, which DFT may not use (12 atoms): 9 s on 4 vCPUs (AMD EPYC).", "The learned potential PET-OMat, screening and relaxations of candidate slabs, 3 runs (at most 128 atoms): from 67 s (1 face) to 8.4 min (12 faces) on 16 vCPUs (AMD EPYC), summing to 12 min.", "r²SCAN relaxation in a fixed cell, 9 runs (cell with vacuum): from 10 s (24 atoms, 12 k-points, 5 steps) to 37 s (60 atoms, 9 k-points, 8 steps) on 16 vCPUs (AMD EPYC), summing to 3.2 min.", "r²SCAN single point, 7 runs (cell with vacuum): from 9 s (36 atoms, 15 k-points) to 24 s (60 atoms, 12 k-points) on 16 vCPUs (AMD EPYC), summing to 1.8 min.", "r²SCAN single point, 9 runs: from 7 s (12 atoms, 60 k-points) to 29 s (36 atoms, 4 k-points, cell with vacuum) on 4 vCPUs (AMD EPYC), summing to 2.5 min.", "r²SCAN single point with band energies, 4 runs (cell with vacuum): from 26 s to 83 s (both of those: 36 atoms, 15 k-points, bands at 26 k-points) on 16 vCPUs, summing to 3.0 min.", "r²SCAN single point with band energies, 2 runs (12 atoms, bands at 1 k-point): 10 s (24 k-points) and 11 s (45 k-points) on 4 vCPUs (AMD EPYC).", "HSE06 single point with band energies (12 atoms, 24 k-points, bands at 3 k-points): 12 s on 16 vCPUs (AMD EPYC).", "HSE06 single point, 4 runs (cell with vacuum): from 1.9 min (24 atoms, 6 k-points) to 7.7 min (36 atoms, 4 k-points) on 16 vCPUs (AMD EPYC), summing to 19 min.", "Together these used 11 vCPU-hours.", "These runs were for 5 cuts of its faces together."]}}